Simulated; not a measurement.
{"formula": "Eu3InP3", "space_group": "Pnma", "property": "magnetic ordering temperature, exchange couplings and magnons", "method": {"name": "r²SCAN+U (U = 5.4 eV on Eu) linear response, with a classical Monte Carlo", "program": "The DFT code and UppASD 6.0.2"}, "notes": ["These values belong to the calculated collinear order, which may well not be the real one, and another order would have others.", "The spins are turned slightly, with all the electrons free to relax, and the energy is mapped on E = −Σ J e·e over pairs of unit vectors, so a positive J favours parallel spins.", "The model leaves out anisotropy, which can hold a collinear order against a small gain.", "The Curie–Weiss temperature is much rougher than an ordering temperature, and can have the wrong sign where couplings compete.", "A coupling's neighbours are the number of such pairs that an atom of its first site has, on average.", "An element's sites are numbered as they come in the structure.", "The remaining notes are on the crystal's structure and ground state.", "r²SCAN can make the volume of a compound of divalent Eu 5% too small."], "caution": "Some of these results are doubtful; see the notes after them.", "structure": {"cell": {"a": 12.54, "b": 4.23, "c": 13.331}, "sites": [["Eu", "4c", 0.0743, 0.25, 0.1078], ["Eu", "4c", 0.2748, 0.25, 0.2969], ["Eu", "4c", 0.3562, 0.25, 0.0053], ["In", "4c", 0.0493, 0.25, 0.6989], ["P", "4c", 0.052, 0.25, 0.3613], ["P", "4c", 0.0941, 0.25, 0.8884], ["P", "4c", 0.2461, 0.25, 0.6293]], "relaxed_in": "r²SCAN+rVV10", "starting_structure": "a measured one from the Crystallography Open Database"}, "values": {"curie_temperature_K": null, "mean_field_temperature_K": null, "curie_weiss_temperature_K": 29, "model_keeps_the_order": false, "magnon_bandwidth_meV": null, "mean_spins_with_what_they_induce_μB": {"Eu1": 7.0, "Eu2": 7.0, "Eu3": 7.0}, "chief_couplings": [{"pair": "Eu1–Eu2", "distance_Å": 3.56, "neighbours": 1, "J_meV": 3.5}, {"pair": "Eu1–Eu2", "distance_Å": 3.96, "neighbours": 1, "J_meV": 1.28}, {"pair": "Eu1–Eu2", "distance_Å": 5.8, "neighbours": 2, "J_meV": -1.66}, {"pair": "Eu1–Eu3", "distance_Å": 3.79, "neighbours": 1, "J_meV": 2.01}, {"pair": "Eu2–Eu3", "distance_Å": 3.86, "neighbours": 2, "J_meV": 2.55}, {"pair": "Eu2–Eu3", "distance_Å": 4.02, "neighbours": 1, "J_meV": 1.01}, {"pair": "Eu2–Eu3", "distance_Å": 5.87, "neighbours": 1, "J_meV": -1.39}, {"pair": "Eu1–Eu1", "distance_Å": 4.03, "neighbours": 2, "J_meV": 1.53}]}, "ground_state": {"method": "r²SCAN+rVV10", "program": "dft", "energy_above_hull_meV_per_atom": 20, "magnetic_order": "ferromagnetic"}, "notes_on_the_results": {"notes": ["Europium's couplings are weak, so they can be sensitive to the PAW data, to the U, and to the orbitals on which that acts, which here are orthogonalised pseudo-atomic ones.", "In this calculation it is an insulator, with a gap of 0.17 eV. That is judged on a k-mesh, between whose points so narrow a gap may close.", "All of one atom's couplings add up to: Eu1 +7.88, Eu2 +7.15, Eu3 +7.64 meV. The model fades them out between 7 and 14 Å, and each sum is of the faded ones, though the chief couplings are given whole.", "Cooled in UppASD, the model ends in a spiral with a period of about 11 Å, 1.3 meV per spin below this order. That gain is 25.8% of the cooled state's energy. In that state the Eu1–Eu2 pairs at 5.80 Å that are parallel in this order have a mean cosine of −0.51, and the Eu2–Eu3 pairs at 5.84 Å that are parallel in this order have a mean cosine of −0.37.", "In a classical Monte Carlo (UppASD) the cooled state orders at 21 K, against 40 K in mean field. Since that state isn't the collinear order that was calculated, neither of its temperatures is given as a value. Couplings from small turns may not hold so far from the calculated order, so they suggest only that turning some spins would lower it.", "The response is on a k-mesh of 48 points, with a smearing of 0.05 eV. The DFT code warned that this smearing is too wide for a gap on that mesh, so the couplings may be far from those at 0 K.", "The remaining notes are on the crystal's structure and ground state.", "r²SCAN puts europium's filled 4f states too high, which often closes a gap, and then makes its magnetic order unreliable. In that functional the crystal's electrons nearly fill whole bands, so the real one may well be a semiconductor.", "r²SCAN+rVV10 can choose the wrong magnetic order in a metal."]}, "run_times": {"this_property": ["r²SCAN+U single point (28 atoms, 24 k-points, spin-polarised, light settings): 20 s on 16 vCPUs (AMD EPYC).", "r²SCAN+U single point with exchange couplings (28 atoms, 48 k-points, spin-polarised): 7.1 min on 60 vCPUs (Intel Xeon).", "UppASD, classical Heisenberg Monte Carlo temperature scan with the model's ground state (12 spins and 1,204 couplings per cell, supercells of some thousands of spins): 7.8 min on 2 vCPUs (AMD EPYC).", "Together these used 7.4 vCPU-hours."]}}